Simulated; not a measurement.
{"formula": "Pb2PdF6", "space_group": "Cmce", "property": "effective masses", "method": {"name": "r²SCAN without spin–orbit coupling or phonons, as the bare bands' conductivity masses, averaged over each edge's carriers at 300 K", "program": "The DFT code and BoltzTraP2 26.3.1"}, "notes": ["A carrier's mass is the harmonic mean over directions.", "The distance to the next band is the least at one k-point, among the states within 0.1 eV of the edge.", "A density-of-states mass gives the effective density of states at 300 K, and can lie under the conductivity mass where a band isn't parabolic.", "Spin–orbit coupling on its heavy atoms can change the masses markedly.", "Values are capped at 50 mₑ. A heavier mass is only rough, and the interpolation's noise can make it far too light.", "The remaining notes are on the crystal's structure and ground state.", "In our tests on compounds of Rh, Ir, Pd, Pt or Au with oxygen or a halogen, the gap in r²SCAN was typically 30 to 50% narrower than HSE06's, which may itself be too wide.", "With spin–orbit coupling a gap in r²SCAN is usually too narrow, so it needn't be nearer the real one than the gap without."], "caution": "Some of these results are doubtful; see the notes after them.", "values": {"electron_mass_mₑ": 2.0, "electron_masses_by_direction_mₑ": {"along a": 1.7, "along c": 2.1, "along b": 2.3}, "electron_density_of_states_mass_mₑ": 2.7, "effective_density_of_conduction_states_at_300_K_per_cm3": 1.1e+20, "conduction_bottom_at": "Γ", "distance_to_the_next_conduction_band_eV": 0.0, "hole_mass_mₑ": 30, "hole_masses_by_direction_mₑ": {"along c": 20, "along b": 20, "along a": "over 50"}, "hole_density_of_states_mass_mₑ": 21, "effective_density_of_valence_states_at_300_K_per_cm3": 2.5e+21, "valence_top_at": "Γ", "distance_to_the_next_valence_band_eV": 0.0}, "structure": {"cell": {"a": 16.734, "b": 5.92, "c": 5.906}, "sites": [["Pb", "8d", 0.3378, 0, 0], ["Pd", "4a", 0, 0, 0], ["F", "8e", 0.25, 0.2395, 0.25], ["F", "16g", 0.085, 0.1648, 0.8344]], "relaxed_in": "r²SCAN", "starting_structure": "a calculated one from the Materials Project"}, "ground_state": {"method": "r²SCAN", "program": "dft", "energy_above_hull_meV_per_atom": 0, "magnetic_order": "none"}, "notes_on_the_results": {"notes": ["Holes, whose edge lies at Γ: 19.6 mₑ along c, 20.5 along b and 760 along a, with a harmonic mean of 29.7. Their density-of-states mass, with all bands and valleys, is 21.3 mₑ. At the edge's own wavevector, the next band lies 0.01 eV lower. Among the states within 0.1 eV of the edge, that vertical distance falls to zero.", "The gap of these bands, 1.78 eV, is well under HSE06's with spin–orbit coupling, 3.44, so their edges may be other states than the real ones, or have other shapes."], "on_the_method": {"known_error": "We have no test on bands as narrow as its holes', whose masses depend strongly on the functional, and whose real carriers often hop as small polarons."}}, "run_times": {"this_property": ["r²SCAN single point with band energies, 5 runs (18 atoms, 36 k-points): from 8 s (bands at 42 k-points) to 21 s (bands at 320 k-points) on 16 vCPUs, summing to 62 s.", "r²SCAN single point with band energies (18 atoms, 36 k-points, bands at 29 k-points): 15 s on 4 vCPUs (Intel Xeon).", "BoltzTraP2, band interpolation and Boltzmann transport (18 atoms, 8 bands, 288 irreducible k-points): 9 s on 4 vCPUs (AMD EPYC).", "Together these used 18 vCPU-minutes."]}}